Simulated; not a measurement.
{"formula": "KVBr3", "space_group": "P6_3/mmc", "property": "band gap", "method": {"name": "HSE06, without phonons or spin–orbit coupling", "program": "dft", "known_error": "In our tests on 44 magnetic insulators of 3d metals, HSE06 missed the measured gap, mostly an edge of absorption, by 0.7 eV on average, and was usually too wide."}, "notes": ["Whether the gap is direct is judged in the zone of the magnetic cell, which is twice as large as the crystal's primitive cell and folds its bands.", "Excitations within a partly filled d shell can absorb light far below this gap.", "The remaining notes are on the crystal's structure and ground state.", "r²SCAN+U+rVV10 can choose the wrong magnetic order, or give one to a crystal that really has none."], "caution": "The crystal's structure or ground state is in some doubt; see the notes after the results.", "structure": {"cell": {"a": 7.314, "c": 6.231}, "sites": [["K", "2c", "1/3", "2/3", 0.25], ["V", "2a", 0, 0, 0], ["Br", "6h", 0.8328, 0.6656, 0.25]], "relaxed_in": "r²SCAN+U+rVV10 (U = 1 eV on V)", "starting_structure": "a guess, made by putting other elements into another crystal's structure, and relaxing or resizing it with learned potentials"}, "values": {"band_gap_eV": 4.06, "gap_type": "indirect, but nearly direct", "least_direct_gap_eV": 4.07, "sizes_of_the_largest_moments_within_atomic_spheres_μB": {"V": 2.53}}, "ground_state": {"method": "r²SCAN+U+rVV10", "program": "dft", "energy_above_hull_meV_per_atom": 19, "band_gap_eV": 3.11, "magnetic_order": "antiferromagnetic"}, "notes_on_the_results": {"notes": ["The remaining notes are on the crystal's structure and ground state.", "The crystal lies 19 meV per atom above another structure of this formula, one built by analogy with a form of KMnBr₃, in space group Pnma."]}, "run_times": {"this_property": ["HSE06 single point with band energies (20 atoms, 12 k-points, bands at 10 k-points, spin-polarised): 81 s on 16 vCPUs (Intel Xeon)."]}}